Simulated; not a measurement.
{"series": "Core levels of the products of the adsorption of Si2Cl6 on bare silicides and aluminides", "what_changes": "the compound", "about": "These values are gathered from the members' own records, and the series may have further members that aren't given here. A pair of members is compared in the methods that have both. The methods disagree on it if two put it in opposite orders, each by more than any stated margin, and it's otherwise too close to tell if one is within that margin. Signs are counted likewise. A percentage is null where the mean size is within the margin. Agreement between methods doesn't show that they're right.", "quantities": [{"quantity": "Si 2p3/2 binding energy from the Fermi level, in eV", "methods_and_checks": ["Plane-wave PAW DFT in VASP 6.6.1, as the difference of total energies with and without a core hole, corrected on a surface for the hole's periodic images. Each functional takes the same structure, which r²SCAN+rVV10 in our DFT code relaxed, mostly from a learned potential's proposal. Each element's binding energies are tied to one measured line, so the functionals' agreement on their size shows little, and it's their changes between members that test them. The runs have a frozen core, and on our test molecules r²SCAN's 2p shifts of Al, Si, P and S were on average 6 to 7% larger than all-electron PySCF's, by up to 0.6 eV, and some metals' were off by as large a share or more. A small shift whose initial- and final-state parts nearly cancel can be off by a larger one. A member with unlike atoms of an element gives the sort that its note names. Unless the quantity names an element, that atom can be of another element from one member to the next, as the one that binds comes first. Outside metals each face has its own zero, its vacuum level, so a change of binding energy between faces includes that of their potentials, and spectra wouldn't show it as it stands. Members can differ in their site and coverage, and their own records have the known errors."], "members": [{"member": "bare C54-TiSi₂(001)", "note": "2p3/2 of Si in Cl2Si2, bonded to Cl and Si, and to 2 Si and 2 Ti of the surface; its sort is unchecked against measurements", "r²SCAN": 99.78, "RPBE": 99.81, "PBEsol": 99.92}, {"member": "bare CoSi₂(111), ending in a Si–Co–Si trilayer", "note": "2p3/2 of Si in Cl5Si2, bonded to 2 Cl and Si, and to Co of the surface; its sort is unchecked against measurements", "r²SCAN": 100.67, "RPBE": 100.68, "PBEsol": 100.73}, {"member": "bare NiSi(010), in the setting Pnma, whose b is the shortest axis", "note": "2p3/2 of Si in Cl4Si2, bonded to 2 Cl and Si, and to Ni of the surface; its sort is unchecked against measurements", "r²SCAN": 100.69, "RPBE": 100.68, "PBEsol": 100.74}, {"member": "bare NiAl(110)", "note": "2p3/2 of Si in Cl5Si2, bonded to 2 Cl and Si, and to Ni of the surface; its sort is unchecked against measurements", "r²SCAN": 100.99, "RPBE": 100.96, "PBEsol": 101.01}, {"member": "bare RuAl(110)", "note": "2p3/2 of Si in ClSi, bonded to Cl, and to 2 Ru of the surface; its sort is unchecked against measurements", "r²SCAN": 100.15, "RPBE": 100.17, "PBEsol": 100.27}], "agreement": {"margin": 0.1, "all methods": {"on_each_member's_sign": {"agree": 5, "disagree": 0}, "on_each_pair's_order": {"agree": 9, "disagree": 0, "too_close_to_tell": 1}}, "RPBE against r²SCAN": {"on_each_member's_sign": {"agree": 5, "disagree": 0}, "on_each_pair's_order": {"agree": 9, "disagree": 0, "too_close_to_tell": 1}, "mean_difference": 0.004, "mean_absolute_difference_as_percent_of_the_mean_size": 0.0, "mean_absolute_difference_in_changes_between_members_as_percent_of_their_mean_size": 5.1}, "PBEsol against r²SCAN": {"on_each_member's_sign": {"agree": 5, "disagree": 0}, "on_each_pair's_order": {"agree": 9, "disagree": 0, "too_close_to_tell": 1}, "mean_difference": 0.078, "mean_absolute_difference_as_percent_of_the_mean_size": 0.1, "mean_absolute_difference_in_changes_between_members_as_percent_of_their_mean_size": 10.5}}}, {"quantity": "shift from free Si2Cl6's Si bonded to 3 Cl and Si, in eV", "methods_and_checks": ["Plane-wave PAW DFT in VASP 6.6.1, as the difference of total energies with and without a core hole, corrected on a surface for the hole's periodic images. Each functional takes the same structure, which r²SCAN+rVV10 in our DFT code relaxed, mostly from a learned potential's proposal. Each element's binding energies are tied to one measured line, so the functionals' agreement on their size shows little, and it's their changes between members that test them. The runs have a frozen core, and on our test molecules r²SCAN's 2p shifts of Al, Si, P and S were on average 6 to 7% larger than all-electron PySCF's, by up to 0.6 eV, and some metals' were off by as large a share or more. A small shift whose initial- and final-state parts nearly cancel can be off by a larger one. A member with unlike atoms of an element gives the sort that its note names. Unless the quantity names an element, that atom can be of another element from one member to the next, as the one that binds comes first. Outside metals each face has its own zero, its vacuum level, so a change of binding energy between faces includes that of their potentials, and spectra wouldn't show it as it stands. Members can differ in their site and coverage, and their own records have the known errors."], "members": [{"member": "bare C54-TiSi₂(001)", "note": "2p3/2 of Si in Cl2Si2, bonded to Cl and Si, and to 2 Si and 2 Ti of the surface; counted from free Si2Cl6's Si bonded to 3 Cl and Si; its sort is unchecked against measurements", "r²SCAN": -5.64, "RPBE": -5.48, "PBEsol": -5.29}, {"member": "bare CoSi₂(111), ending in a Si–Co–Si trilayer", "note": "2p3/2 of Si in Cl5Si2, bonded to 2 Cl and Si, and to Co of the surface; counted from free Si2Cl6's Si bonded to 3 Cl and Si; its sort is unchecked against measurements", "r²SCAN": -3.23, "RPBE": -3.22, "PBEsol": -3.12}, {"member": "bare NiSi(010), in the setting Pnma, whose b is the shortest axis", "note": "2p3/2 of Si in Cl4Si2, bonded to 2 Cl and Si, and to Ni of the surface; counted from free Si2Cl6's Si bonded to 3 Cl and Si; its sort is unchecked against measurements", "r²SCAN": -3.77, "RPBE": -3.74, "PBEsol": -3.58}, {"member": "bare NiAl(110)", "note": "2p3/2 of Si in Cl5Si2, bonded to 2 Cl and Si, and to Ni of the surface; counted from free Si2Cl6's Si bonded to 3 Cl and Si; its sort is unchecked against measurements", "r²SCAN": -3.37, "RPBE": -3.38, "PBEsol": -3.23}, {"member": "bare RuAl(110)", "note": "2p3/2 of Si in ClSi, bonded to Cl, and to 2 Ru of the surface; counted from free Si2Cl6's Si bonded to 3 Cl and Si; its sort is unchecked against measurements", "r²SCAN": -4.29, "RPBE": -4.21, "PBEsol": -3.99}], "agreement": {"margin": 0.1, "all methods": {"on_each_member's_sign": {"agree": 5, "disagree": 0}, "on_each_pair's_order": {"agree": 10, "disagree": 0}}, "RPBE against r²SCAN": {"on_each_member's_sign": {"agree": 5, "disagree": 0}, "on_each_pair's_order": {"agree": 10, "disagree": 0}, "mean_difference": 0.054, "mean_absolute_difference_as_percent_of_the_mean_size": 1.4, "mean_absolute_difference_in_changes_between_members_as_percent_of_their_mean_size": 7.1}, "PBEsol against r²SCAN": {"on_each_member's_sign": {"agree": 5, "disagree": 0}, "on_each_pair's_order": {"agree": 10, "disagree": 0}, "mean_difference": 0.218, "mean_absolute_difference_as_percent_of_the_mean_size": 5.4, "mean_absolute_difference_in_changes_between_members_as_percent_of_their_mean_size": 11.1}}}, {"quantity": "Cl 2p3/2 binding energy from the Fermi level, in eV", "methods_and_checks": ["Plane-wave PAW DFT in VASP 6.6.1, as the difference of total energies with and without a core hole, corrected on a surface for the hole's periodic images. Each functional takes the same structure, which r²SCAN+rVV10 in our DFT code relaxed, mostly from a learned potential's proposal. Each element's binding energies are tied to one measured line, so the functionals' agreement on their size shows little, and it's their changes between members that test them. The runs have a frozen core, and on our test molecules r²SCAN's 2p shifts of Al, Si, P and S were on average 6 to 7% larger than all-electron PySCF's, by up to 0.6 eV, and some metals' were off by as large a share or more. A small shift whose initial- and final-state parts nearly cancel can be off by a larger one. A member with unlike atoms of an element gives the sort that its note names. Unless the quantity names an element, that atom can be of another element from one member to the next, as the one that binds comes first. Outside metals each face has its own zero, its vacuum level, so a change of binding energy between faces includes that of their potentials, and spectra wouldn't show it as it stands. Members can differ in their site and coverage, and their own records have the known errors."], "members": [{"member": "bare C54-TiSi₂(001)", "note": "2p3/2 of Cl, bonded to Ti and Si of the surface; its sort is unchecked against measurements", "r²SCAN": 198.32, "RPBE": 198.35, "PBEsol": 198.41}, {"member": "bare CoSi₂(111), ending in a Si–Co–Si trilayer", "note": "2p3/2 of Cl, bonded to Si and Co of the surface; its sort is unchecked against measurements", "r²SCAN": 198.73, "RPBE": 198.76, "PBEsol": 198.83}, {"member": "bare NiSi(010), in the setting Pnma, whose b is the shortest axis", "note": "2p3/2 of Cl, bonded to Si of the surface; its sort is unchecked against measurements", "r²SCAN": 198.59, "RPBE": 198.59, "PBEsol": 198.64}, {"member": "bare NiAl(110)", "note": "2p3/2 of Cl, bonded to Al and 2 Ni of the surface; its sort is unchecked against measurements", "r²SCAN": 198.92, "RPBE": 198.95, "PBEsol": 199.0}, {"member": "bare RuAl(110)", "note": "2p3/2 of Cl, bonded to Al and 2 Ru of the surface; its sort is unchecked against measurements", "r²SCAN": 198.99, "RPBE": 199.03, "PBEsol": 199.1}], "agreement": {"margin": 0.1, "all methods": {"on_each_member's_sign": {"agree": 5, "disagree": 0}, "on_each_pair's_order": {"agree": 9, "disagree": 0, "too_close_to_tell": 1}}, "RPBE against r²SCAN": {"on_each_member's_sign": {"agree": 5, "disagree": 0}, "on_each_pair's_order": {"agree": 9, "disagree": 0, "too_close_to_tell": 1}, "mean_difference": 0.026, "mean_absolute_difference_as_percent_of_the_mean_size": 0.0, "mean_absolute_difference_in_changes_between_members_as_percent_of_their_mean_size": 4.8}, "PBEsol against r²SCAN": {"on_each_member's_sign": {"agree": 5, "disagree": 0}, "on_each_pair's_order": {"agree": 9, "disagree": 0, "too_close_to_tell": 1}, "mean_difference": 0.086, "mean_absolute_difference_as_percent_of_the_mean_size": 0.0, "mean_absolute_difference_in_changes_between_members_as_percent_of_their_mean_size": 8.4}}}, {"quantity": "shift from free Si2Cl6's Cl bonded to Si, in eV", "methods_and_checks": ["Plane-wave PAW DFT in VASP 6.6.1, as the difference of total energies with and without a core hole, corrected on a surface for the hole's periodic images. Each functional takes the same structure, which r²SCAN+rVV10 in our DFT code relaxed, mostly from a learned potential's proposal. Each element's binding energies are tied to one measured line, so the functionals' agreement on their size shows little, and it's their changes between members that test them. The runs have a frozen core, and on our test molecules r²SCAN's 2p shifts of Al, Si, P and S were on average 6 to 7% larger than all-electron PySCF's, by up to 0.6 eV, and some metals' were off by as large a share or more. A small shift whose initial- and final-state parts nearly cancel can be off by a larger one. A member with unlike atoms of an element gives the sort that its note names. Unless the quantity names an element, that atom can be of another element from one member to the next, as the one that binds comes first. Outside metals each face has its own zero, its vacuum level, so a change of binding energy between faces includes that of their potentials, and spectra wouldn't show it as it stands. Members can differ in their site and coverage, and their own records have the known errors."], "members": [{"member": "bare C54-TiSi₂(001)", "note": "2p3/2 of Cl, bonded to Ti and Si of the surface; counted from free Si2Cl6's Cl bonded to Si; its sort is unchecked against measurements", "r²SCAN": -4.38, "RPBE": -4.33, "PBEsol": -4.17}, {"member": "bare CoSi₂(111), ending in a Si–Co–Si trilayer", "note": "2p3/2 of Cl, bonded to Si and Co of the surface; counted from free Si2Cl6's Cl bonded to Si; its sort is unchecked against measurements", "r²SCAN": -2.44, "RPBE": -2.52, "PBEsol": -2.39}, {"member": "bare NiSi(010), in the setting Pnma, whose b is the shortest axis", "note": "2p3/2 of Cl, bonded to Si of the surface; counted from free Si2Cl6's Cl bonded to Si; its sort is unchecked against measurements", "r²SCAN": -3.15, "RPBE": -3.2, "PBEsol": -3.05}, {"member": "bare NiAl(110)", "note": "2p3/2 of Cl, bonded to Al and 2 Ni of the surface; counted from free Si2Cl6's Cl bonded to Si; its sort is unchecked against measurements", "r²SCAN": -2.71, "RPBE": -2.77, "PBEsol": -2.61}, {"member": "bare RuAl(110)", "note": "2p3/2 of Cl, bonded to Al and 2 Ru of the surface; counted from free Si2Cl6's Cl bonded to Si; its sort is unchecked against measurements", "r²SCAN": -2.72, "RPBE": -2.72, "PBEsol": -2.52}], "agreement": {"margin": 0.1, "all methods": {"on_each_member's_sign": {"agree": 5, "disagree": 0}, "on_each_pair's_order": {"agree": 9, "disagree": 0, "too_close_to_tell": 1}}, "RPBE against r²SCAN": {"on_each_member's_sign": {"agree": 5, "disagree": 0}, "on_each_pair's_order": {"agree": 9, "disagree": 0, "too_close_to_tell": 1}, "mean_difference": -0.028, "mean_absolute_difference_as_percent_of_the_mean_size": 1.6, "mean_absolute_difference_in_changes_between_members_as_percent_of_their_mean_size": 7.4}, "PBEsol against r²SCAN": {"on_each_member's_sign": {"agree": 5, "disagree": 0}, "on_each_pair's_order": {"agree": 9, "disagree": 0, "too_close_to_tell": 1}, "mean_difference": 0.132, "mean_absolute_difference_as_percent_of_the_mean_size": 4.3, "mean_absolute_difference_in_changes_between_members_as_percent_of_their_mean_size": 9.7}}}, {"quantity": "shift from the substrate's own line, of a surface atom that the species has changed, in eV", "methods_and_checks": ["Plane-wave PAW DFT in VASP 6.6.1, as the difference of total energies with and without a core hole, corrected on a surface for the hole's periodic images. Each functional takes the same structure, which r²SCAN+rVV10 in our DFT code relaxed, mostly from a learned potential's proposal. Each element's binding energies are tied to one measured line, so the functionals' agreement on their size shows little, and it's their changes between members that test them. The runs have a frozen core, and on our test molecules r²SCAN's 2p shifts of Al, Si, P and S were on average 6 to 7% larger than all-electron PySCF's, by up to 0.6 eV, and some metals' were off by as large a share or more. A small shift whose initial- and final-state parts nearly cancel can be off by a larger one. A member with unlike atoms of an element gives the sort that its note names. Unless the quantity names an element, that atom can be of another element from one member to the next, as the one that binds comes first. Outside metals each face has its own zero, its vacuum level, so a change of binding energy between faces includes that of their potentials, and spectra wouldn't show it as it stands. Members can differ in their site and coverage, and their own records have the known errors."], "members": [{"member": "bare C54-TiSi₂(001)", "note": "2p3/2 of surface Ti bonded to 8 Si, and to Cl of the species; its sort is unchecked against measurements", "r²SCAN": 0.83, "RPBE": 0.77, "PBEsol": 0.77}, {"member": "bare CoSi₂(111), ending in a Si–Co–Si trilayer", "note": "2p3/2 of surface Co bonded to 7 Si, and to Si of the species; its sort is unchecked against measurements", "r²SCAN": 0.15, "RPBE": 0.12, "PBEsol": 0.12}, {"member": "bare NiSi(010), in the setting Pnma, whose b is the shortest axis", "note": "2p3/2 of surface Ni bonded to 4 Si, and to Si of the species; its sort is unchecked against measurements", "r²SCAN": -0.02, "RPBE": -0.02, "PBEsol": -0.04}, {"member": "bare NiAl(110)", "note": "2p3/2 of surface Ni bonded to 6 Al and 4 Ni, and to Si of the species; its sort is unchecked against measurements", "r²SCAN": 0.66, "RPBE": 0.59, "PBEsol": 0.56}, {"member": "bare RuAl(110)", "note": "3d5/2 of surface Ru bonded to 6 Al and 4 Ru, and to 2 Si of the species; its sort is unchecked against measurements", "r²SCAN": 0.69, "RPBE": 0.64, "PBEsol": 0.61}], "agreement": {"margin": 0.1, "all methods": {"on_each_member's_sign": {"agree": 4, "disagree": 0, "too_close_to_tell": 1}, "on_each_pair's_order": {"agree": 9, "disagree": 0, "too_close_to_tell": 1}}, "RPBE against r²SCAN": {"on_each_member's_sign": {"agree": 4, "disagree": 0, "too_close_to_tell": 1}, "on_each_pair's_order": {"agree": 9, "disagree": 0, "too_close_to_tell": 1}, "mean_difference": -0.042, "mean_absolute_difference_as_percent_of_the_mean_size": 8.9, "mean_absolute_difference_in_changes_between_members_as_percent_of_their_mean_size": 7.6}, "PBEsol against r²SCAN": {"on_each_member's_sign": {"agree": 4, "disagree": 0, "too_close_to_tell": 1}, "on_each_pair's_order": {"agree": 9, "disagree": 0, "too_close_to_tell": 1}, "mean_difference": -0.058, "mean_absolute_difference_as_percent_of_the_mean_size": 12.3, "mean_absolute_difference_in_changes_between_members_as_percent_of_their_mean_size": 9.4}}}]}